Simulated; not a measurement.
{"molecule": "W(NMe2)", "what": "How (dimethylamido)tungsten ionises, takes up an electron and breaks into ions, in the gas", "formula": "C2H6NW", "ligands": {"NMe2": "dimethylamido"}, "about": "Each species is calculated as one molecule in vacuum, in its lowest form found. Molecules are chosen to fill series, and some have never been made.", "series": ["The ions of M(NMe2), in the gas", "The ions of WX, in the gas", "The ions of WOₙ(NMe2), in the gas", "The ions of W(NtBu)ₙ(NMe2), in the gas", "Ions by the loss of NMe2 from M(NMe2), in the gas", "Ions by the loss of X from WX, in the gas", "Ions by the loss of NMe2 from WOₙ(NMe2), in the gas", "Ions by the loss of NMe2 from W(NtBu)ₙ(NMe2), in the gas"], "method": {"program": "PySCF 2.15.1, with density fitting. Our own code converges most of its orbitals, by direct minimisation, moves the atoms, and does some of its sums in a faster order.", "structures": "Relaxed in ωB97X-D3(BJ) and def2-TZVP (def2-SVP on C and H past 12 atoms), with core potentials beyond Kr, and with diffuse s and p functions for an anion. Differences of its forces gave the harmonic vibrations. Hirshfeld's charges and spins rest on spherical, spin-restricted Hartree–Fock atoms in their ground configurations, with fractional fillings.", "search": "A neutral's shapes, conformers and spins were searched with the learned potential OrbMol-v2, and then with DFT. Each ion was relaxed in its likely spins, first in def2-SVP, from the neutral's structure, from forms that the potential proposed and, with up to 8 atoms, from stretched and bent ones. NMe2⁺ also started with a hydrogen moved on to the radical's N, O or S. An ion is given in the lowest form that any start reached, even if its bonds changed. Other isomers weren't searched for, and may lie lower.", "energies": "Differences of single points on those structures, with all electrons and scalar relativity (X2C), in x2c-TZVPPall with diffuse s, p and d functions (on H, x2c-TZVPall with a diffuse s). Each electronic state is the lowest found in ωB97X-D3(BJ), and the other methods start from it. Open shells are unrestricted, and so is a singlet where that was found to lower it. The main method is ωB97M-V, whose VV10 term is added after convergence, and B2GP-PLYP is a double hybrid. Each species has the spin that is lowest in ωB97M-V, unless all three other functionals put another lower. PBE0, and r²SCAN more so, tend to spread a hole or an extra electron too widely, which makes such ions too stable. An anion counts only if it holds its electron, in ωB97M-V and at its own structure, since the energy of one that doesn't depends on the basis.", "CCSD(T)": "On BHandHLYP's determinant of the same state, in x2c-QZVPPall with diffuse s to f functions (on H, x2c-TZVPPall with diffuse s and p). The empty orbitals are cut to the natural ones with fillings over about 10⁻⁴, and MP2 adds the rest. The valence is correlated, with the outer core of groups 1 to 12 and the filled d shell of groups 13 and 14. It isn't extrapolated to a complete basis.", "shared_terms": "Every method's value includes the same spin–orbit shift, from two-component X2C with Boettger's screening, in a split-valence basis, with 30% exact and 70% non-collinear Slater exchange, whose spin part is scaled where a transition metal's spin would otherwise change. In tests that scaling itself lowered a state by up to 0.14 eV (2% of an ionisation energy), and which states had it isn't recorded. The shift can also miss much of a degenerate level's lowering, which matters most in small radicals of heavy metals. Adiabatic values and thresholds are for 0 K, with the same unscaled zero-point energies. Vertical ones have none. An affinity is positive where the anion lies below the neutral.", "neutrals_whose_search_was_refined_in_PBE0-D3(BJ)_in_dft": ["NMe2"]}, "checks_against_measurements": ["On 24 measured vertical ionisation energies of transition metals' compounds (d⁰ and d¹⁰ halides and oxides, metallocenes and two carbonyls), ωB97M-V is off by a mean of 0.22 eV (2.3%), which passes the limit of 5% that was set beforehand, as do its trends. It had no case like this one, so this counts as unchecked.", "On 23 measured adiabatic ionisation energies of transition metals' compounds (small oxides, carbonyls, Cp compounds and three monofluorides), ωB97M-V is off by a mean of 0.22 eV (2.9%), which passes the limit of 5% that was set beforehand, as do its trends. It had no case like this one, so this counts as unchecked.", "On 36 measured adiabatic electron affinities of transition metals' compounds (mostly oxides and carbonyls, with only two halides), ωB97M-V is off by a mean of 0.20 eV (9.8%), which passes the limit of 12% that was set beforehand, as do its trends. It had no case like this one, so this counts as unchecked.", "On 14 measured vertical detachment energies (two thirds of them of metal halides' closed-shell anions), ωB97M-V is off by a mean of 0.13 eV (2.7%), but that is too few to judge. It gave no value for 1 more. Its mean signed error is -2.0%, and its largest is 0.22 eV. Its differences between related molecules are 17% off, and 5 of the 5 that are clearly not zero have the right sign. The other methods' mean errors are PBE0-D3(BJ) 11.1% on 14, r²SCAN-D4 15.0% on 14, B2GP-PLYP-D3(BJ) 5.4% on 14, CCSD(T) 1.2% on 14.", "On 16 measured thresholds of dissociative ionisation (of halomethanes, three hydrides and three carbonyls), ωB97M-V is off by a mean of 0.25 eV (2.1%), which passes the limit of 3% that was set beforehand, as do its trends. It had no case like this one, so this counts as unchecked.", "Vertical affinities and the other thresholds have no check of their own."], "check_of_the_search": "120 of these molecules, of up to 25 atoms, were drawn at random and calculated again from other starts, with twice the search. Of 63 main-group ones, 59 kept their ionisation energies and adiabatic affinity within 0.05 eV (about 0.5% of an ionisation energy), and in 1 a value changed by over 0.2 eV or only one search found the ion. Of 57 with a transition metal, 54 kept their ionisation energies and adiabatic affinity within 0.05 eV (about 0.5% of an ionisation energy), and in none a value changed by over 0.2 eV or only one search found the ion.", "check_in_a_second_code": "Psi4 1.11 repeated ωB97M-V's single points for 56 small molecules drawn at random, from its own first guess and with no search for the electronic state. Of 99 adiabatic ionisation energies and affinities, 88 agree within 0.02 eV (about 0.2% of an ionisation energy, or 1% of an affinity), and 9 differ by over 0.1 eV. In 8 of those Psi4's total energies are the higher, as they would be if it stopped in a higher state. The median difference is 0.3 meV. ", "doubts": ["Some of these results are doubtful; see the notes after them."], "ionisation": {"vertical_ionisation_energy": {"eV": {"ωB97M-V": 6.58, "PBE0-D3(BJ)": 6.15, "r²SCAN-D4": 6.03, "B2GP-PLYP-D3(BJ)": 6.45, "CCSD(T)": 6.5}, "agreement": "They agree on its sign, and span 0.55 eV (8% of ωB97M-V's).", "of_which_eV": {"spin–orbit": 0.19}}, "adiabatic_ionisation_energy": {"eV": {"ωB97M-V": 6.56, "PBE0-D3(BJ)": 6.14, "r²SCAN-D4": 6.01, "B2GP-PLYP-D3(BJ)": 6.41, "CCSD(T)": 6.48}, "agreement": "They agree on its sign, and span 0.55 eV (8% of ωB97M-V's).", "of_which_eV": {"zero-point": 0.01, "spin–orbit": 0.18}}, "the_ion's_relaxation_from_the_neutral's_structure_in_ωB97M-V_eV": -0.02, "the_orbital_that_is_emptied_in_ωB97M-V": {"percent_on": {"W 6s": 84, "W 5d": 11}, "rms_radius_Å": 1.9, "without_that_electron_it_is_a": "quintet"}}, "attachment": {"vertical_electron_affinity": {"eV": {"ωB97M-V": 0.2, "PBE0-D3(BJ)": 0.29, "r²SCAN-D4": 0.35, "B2GP-PLYP-D3(BJ)": 0.08, "CCSD(T)": 0.2}, "agreement": "They agree on its sign, and span 0.27 eV (135% of ωB97M-V's).", "of_which_eV": {"spin–orbit": -0.1}}, "adiabatic_electron_affinity": {"eV": {"ωB97M-V": 0.42, "PBE0-D3(BJ)": 0.46, "r²SCAN-D4": 0.51, "B2GP-PLYP-D3(BJ)": 0.27, "CCSD(T)": 0.41}, "agreement": "They agree on its sign, and span 0.24 eV (57% of ωB97M-V's).", "of_which_eV": {"zero-point": 0.06, "spin–orbit": -0.14}}, "anion's_vertical_detachment_energy": {"eV": {"ωB97M-V": 0.62, "PBE0-D3(BJ)": 0.67, "r²SCAN-D4": 0.71, "B2GP-PLYP-D3(BJ)": 0.52, "CCSD(T)": 0.59}, "agreement": "They agree on its sign, and span 0.19 eV (31% of ωB97M-V's).", "of_which_eV": {"spin–orbit": -0.15}}, "the_ion's_relaxation_from_the_neutral's_structure_in_ωB97M-V_eV": -0.19, "the_extra_electron's_orbital_in_the_relaxed_anion_in_ωB97M-V": {"percent_on": {"W 5d": 67, "N 2p": 18, "H 1s": 4, "beyond the free atoms' filled and partly filled shells": 12}, "rms_radius_Å": 1.9, "without_that_electron_it_is_a": "quartet"}}, "breaking": {"a_threshold_is": "The least energy that an electron has to bring, for two parts at rest in their lowest forms. An ion can appear later than that, since no barrier or rate of breaking is calculated, and attachment happens only at the molecule's resonances, which aren't calculated either. A negative threshold means that the step gives out energy. To break a bond into neutrals or an ion pair, an electron usually has to excite the molecule first, which can take several eV more than the energy given. Only the breaks that are listed were calculated, and another, such as one within a ligand or the loss of H2 or HX, may need less.", "breaks": [{"parts": [{"species": "W", "name": "tungsten atom", "spins": {"W": "septet", "W⁺": "sextet", "W⁻": "sextet"}, "in_ωB97M-V_eV": {"adiabatic ionisation energy": 7.57, "adiabatic electron affinity": 1.06}}, {"species": "NMe2", "name": "dimethylaminyl radical", "spins": {"NMe2": "doublet", "NMe2⁺": "singlet", "NMe2⁻": "singlet"}, "in_ωB97M-V_eV": {"adiabatic ionisation energy, to NMe2⁺ (rearranged)": 5.76, "adiabatic electron affinity": 0.47}, "notes": ["NMe2⁺ has 1 stretched or broken C–H bond (1.97 Å) and 1 new N–H contact at a bonding distance (1.02 Å).", "In the search's def2-SVP, the lowest form with the neutral's bonds is a triplet 3.2 eV higher, which may not be a minimum."]}], "thresholds": [{"bond dissociation energy at 0 K": "W(NMe2) → W + NMe2", "eV": {"ωB97M-V": 3.6, "PBE0-D3(BJ)": 3.14, "r²SCAN-D4": 3.01, "B2GP-PLYP-D3(BJ)": 3.76, "CCSD(T)": 3.57}, "agreement": "They agree on its sign, and span 0.75 eV (21% of ωB97M-V's).", "of_which_eV": {"zero-point": -0.12, "spin–orbit": 0.3}}, {"dissociative ionisation": "e⁻ + W(NMe2) → W⁺ + NMe2 + 2 e⁻", "eV": {"ωB97M-V": 11.17, "PBE0-D3(BJ)": 10.95, "r²SCAN-D4": 10.93, "B2GP-PLYP-D3(BJ)": 11.29, "CCSD(T)": 11.21}, "agreement": "They agree on its sign, and span 0.36 eV (3% of ωB97M-V's).", "of_which_eV": {"zero-point": -0.12, "spin–orbit": 0.0}, "dissociation_energy_of_W(NMe2)⁺_into_these_in_ωB97M-V_eV": 4.61}, {"dissociative ionisation": "e⁻ + W(NMe2) → W + NMe2⁺ (rearranged) + 2 e⁻", "eV": {"ωB97M-V": 9.35, "PBE0-D3(BJ)": 9.02, "r²SCAN-D4": 9.0, "B2GP-PLYP-D3(BJ)": 9.5, "CCSD(T)": 9.3}, "agreement": "They agree on its sign, and span 0.50 eV (5% of ωB97M-V's).", "of_which_eV": {"zero-point": 0.03, "spin–orbit": 0.3}, "dissociation_energy_of_W(NMe2)⁺_into_these_in_ωB97M-V_eV": 2.8}, {"dissociative attachment": "e⁻ + W(NMe2) → W⁻ + NMe2", "eV": {"ωB97M-V": 2.54, "PBE0-D3(BJ)": 2.38, "r²SCAN-D4": 2.31, "B2GP-PLYP-D3(BJ)": 2.76, "CCSD(T)": 2.47}, "agreement": "They agree on its sign, and span 0.45 eV (18% of ωB97M-V's).", "of_which_eV": {"zero-point": -0.12, "spin–orbit": 0.28}, "dissociation_energy_of_W(NMe2)⁻_into_these_in_ωB97M-V_eV": 2.95}, {"dissociative attachment": "e⁻ + W(NMe2) → W + NMe2⁻", "eV": {"ωB97M-V": 3.13, "PBE0-D3(BJ)": 2.74, "r²SCAN-D4": 2.61, "B2GP-PLYP-D3(BJ)": 3.3, "CCSD(T)": 3.06}, "agreement": "They agree on its sign, and span 0.69 eV (22% of ωB97M-V's).", "of_which_eV": {"zero-point": -0.2, "spin–orbit": 0.3}, "dissociation_energy_of_W(NMe2)⁻_into_these_in_ωB97M-V_eV": 3.55}, {"ion pair": "e⁻ + W(NMe2) → W⁻ + NMe2⁺ (rearranged) + e⁻", "eV": {"ωB97M-V": 8.29, "PBE0-D3(BJ)": 8.26, "r²SCAN-D4": 8.31, "B2GP-PLYP-D3(BJ)": 8.49, "CCSD(T)": 8.21}, "agreement": "They agree on its sign, and span 0.28 eV (3% of ωB97M-V's).", "of_which_eV": {"zero-point": 0.03, "spin–orbit": 0.28}}]}], "notes": ["In ωB97M-V the lowest dissociative ionisation here is e⁻ + W(NMe2) → W + NMe2⁺ (rearranged) + 2 e⁻, at 9.35 eV. It's the lowest in the other methods too.", "Of the thresholds given, the lowest whose ion keeps its own bonds is e⁻ + W(NMe2) → W⁺ + NMe2 + 2 e⁻, at 11.17 eV.", "In ωB97M-V the lowest dissociative attachment here is e⁻ + W(NMe2) → W⁻ + NMe2, at 2.54 eV. It's the lowest in the other methods too."]}, "structures": [{"species": "W(NMe2)", "spin": "quartet", "⟨S²⟩_in_ωB97M-V": 3.82, "spins_relaxed": ["doublet", "quartet", "sextet"], "electronic_energies_of_other_low_spins_over_this_one_eV": {"sextet": {"ωB97M-V": 0.49, "PBE0-D3(BJ)": 0.13, "r²SCAN-D4": 0.04, "B2GP-PLYP-D3(BJ)": 0.47}}, "starts_relaxed": {"by the learned potential": 42, "by DFT": 3}, "in_ωB97X-D3(BJ)": {"parts": [{"part": "W", "count": 1, "Hirshfeld_charge_e": 0.01, "Hirshfeld_spin": 2.96}, {"part": "NMe2", "count": 1, "distances_Å": {"W–N": 1.876}, "Hirshfeld_charge_e": -0.02, "Hirshfeld_spin": 0.04}], "zero_point_energy_eV": 2.238, "atoms_Å": "W 0.000 0.000 0.000; C -1.001 1.779 -2.109; N -1.109 1.325 -0.731; C -2.156 1.991 0.028; H -1.939 1.600 -2.647; H -0.776 2.851 -2.143; H -0.200 1.239 -2.617; H -1.972 3.071 0.070; H -2.181 1.603 1.048; H -3.134 1.820 -0.435"}}, {"species": "W(NMe2)⁺", "spin": "quintet", "⟨S²⟩_in_ωB97M-V": 6.07, "spins_relaxed": ["singlet", "triplet", "quintet"], "starts_relaxed": {"by the learned potential": 24, "by DFT": 5}, "in_ωB97X-D3(BJ)": {"parts": [{"part": "W", "count": 1, "Hirshfeld_charge_e": 0.74, "Hirshfeld_spin": 4.0}, {"part": "NMe2", "count": 1, "distances_Å": {"W–N": 1.849}, "Hirshfeld_charge_e": 0.26, "Hirshfeld_spin": 0.0}], "zero_point_energy_eV": 2.243, "atoms_Å": "W 0.000 0.000 0.000; C -0.979 1.790 -2.081; N -1.086 1.326 -0.694; C -2.124 1.993 0.097; H -1.927 1.621 -2.597; H -0.745 2.857 -2.091; H -0.188 1.248 -2.604; H -1.918 3.065 0.139; H -2.144 1.594 1.114; H -3.099 1.829 -0.368"}}, {"species": "W(NMe2)⁻", "spin": "quintet", "⟨S²⟩_in_ωB97M-V": 6.08, "spins_relaxed": ["singlet", "triplet", "quintet", "septet"], "starts_relaxed": {"by the learned potential": 28, "by DFT": 6}, "in_ωB97X-D3(BJ)": {"parts": [{"part": "W", "count": 1, "Hirshfeld_charge_e": -0.59, "Hirshfeld_spin": 3.85}, {"part": "NMe2", "count": 1, "distances_Å": {"W–N": 2.014}, "Hirshfeld_charge_e": -0.41, "Hirshfeld_spin": 0.15}], "zero_point_energy_eV": 2.175, "atoms_Å": "W 0.000 0.000 0.000; C -1.101 1.907 -2.112; N -1.191 1.436 -0.759; C -2.210 2.103 -0.001; H -2.044 1.758 -2.674; H -0.865 2.987 -2.169; H -0.310 1.366 -2.642; H -2.040 3.195 0.067; H -2.234 1.707 1.020; H -3.219 1.966 -0.437"}}], "notes_on_the_results": {"doubts": ["The spin–orbit shift, which is only rough for a transition metal's ions, is 0.30 eV for e⁻ + W(NMe2) → W + NMe2⁻ (and over 0.3 eV for 2 more thresholds).", "The quintet of W lies too close to its septet to be sure of its spin.", "In the reference determinant of B2GP-PLYP-D3(BJ), W(NMe2) at the anion's structure is a mixture of spins (⟨S²⟩ is 4.07, against 3.75 for a pure quartet), which makes B2GP-PLYP-D3(BJ) less sure."]}, "run_times": ["search over shapes, conformers and spins, with the learned potential OrbMol-v2 (10 atoms): 21 s on 4 vCPUs (AMD EPYC).", "ωB97X-D3(BJ) relaxations of a neutral species, with its vibrations, and its single points in four functionals and with spin–orbit coupling, and its ions at that structure, its Hartree–Fock orbitals and its dipole in small fields, in PySCF, 3 runs (1 to 10 atoms): 130 to 1,423 s each on 4 vCPUs (AMD EPYC).", "CCSD(T) in a quadruple-zeta basis, in PySCF, 6 runs (10 atoms): 474 to 883 s each on 16 vCPUs (AMD EPYC).", "search over the ions' shapes, conformers and spins, with the learned potential OrbMol-v2, 2 runs (9 to 10 atoms): 29 to 78 s each on 4 vCPUs (AMD EPYC).", "ωB97X-D3(BJ) relaxations of a cation, with its vibrations, and its single points in four functionals and with spin–orbit coupling, in PySCF, 3 runs (1 to 10 atoms): 51 to 762 s each on 4 vCPUs (AMD EPYC, Intel Xeon).", "ωB97X-D3(BJ) relaxations of an anion, with its vibrations, and its single points in four functionals and with spin–orbit coupling, in PySCF, 3 runs (1 to 10 atoms): 90 to 1,468 s each on 4 vCPUs (AMD EPYC).", "CCSD(T) in a quadruple-zeta basis, in PySCF, 6 runs (1 to 9 atoms): 47 to 250 s each on 4 vCPUs (AMD EPYC, Intel Xeon)."]}